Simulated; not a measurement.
{"fragment": "CH3OH", "formula": "CH4O", "covered_by": "CO*, 8 in the cell, or 7.8 a nm²", "face": "Ir(111)", "about": "Part of a network of reactions for the thermal atomic layer deposition of Ir on itself. The slab was cut from the crystal at rev-vdW-DF2's lattice (a = 3.859 Å), and is 11.1 Å thick, with its lowest 67% of atoms held. In rev-vdW-DF2's tests of this slab with Cl, CO and an adatom, a finer k-mesh than the energies' moved an energy of adsorption by up to 0.02 eV (1.0%), a wider cell (where the site was the same) by 0.05 eV (2.3%), and more held layers by 0.06 eV (2.9%), where the percentages are of those energies' mean size.", "method": "Plane-wave PAW DFT in our DFT code. rev-vdW-DF2 made the structures and vibrations, from starts that learned potentials proposed, and r²SCAN+rVV10, optB88-vdW and RPBE are single points on those structures. optB88-vdW is close kin to rev-vdW-DF2, so their agreement shows little. RPBE has no dispersion, so it binds large fragments too weakly, to the slab and to each other. A star marks what is adsorbed. Energies are electronic, with no zero-point energy unless they say so. PET-MAD ran with D3 dispersion. The slab is Ir96, with its lowest 64 atoms held, in a cell of 1.03 nm² by 27.5 Å, with a dipole correction. Its k-mesh is 2×2 shifted for structures and 3×3 shifted for energies, which are extrapolated from a Gaussian smearing of 0.2 eV. Each energy had a search for lower electronic states. rev-vdW-DF2's also tested for a magnet, and the other methods have spin only where it found one. In a bond or a structure the slab's atoms are marked (s) and the layer's (l), and z is from the slab's highest atom under the layer alone. Atoms count as bonded within 1.22 times the sum of their covalent radii plus 0.1 Å, and hollows of different stacking aren't told apart. Wavenumbers are with the slab held still, so by the reduced mass the stretch of a bond to one of its atoms is too low, by up to about half where that atom is much the lighter. The layer is held still too, so the stretch of a heavy atom's bond to one of its light atoms can be several times too low. The layer's copies are spectators, and whatever the equation names is added to them. Every structure has that same count, which stay whole on the slab but are arranged anew, and its energy is taken against the layer alone, as its own search arranged it, which needn't be the lowest way. What is added can squeeze the spectators into the rest of a small cell, which can cost more than on a wide face at this coverage. Only a metal atom that is added, bare or in a complex, may bond to spectators, and not if one of its ligands is their like. Any other bond to one counts as another species, and so as another step. Whether such a layer would form, or last at a process's temperature, isn't tested here.", "the_layer_alone_in_rev-vdW-DF2": {"copies_by_their_bonds": {"C to 1 Ir": 8}}, "known_errors": ["Against 9 binding energies of H, O and small molecules on Ru, Rh and Ir, derived from measurements, the mean absolute error was 0.33 eV (29% of the mean size) in rev-vdW-DF2, 0.49 (43%) in r²SCAN+rVV10, 0.33 (29%) in optB88-vdW and 0.29 (25%) in RPBE. In rev-vdW-DF2, all of them were too strong. RPBE's error is mostly that of NH₃ and two alkanes, which it binds too weakly or not at all. In rev-vdW-DF2, 7 differences between them of over 0.2 eV (0.61 on average) were 25% off, and 100% had the right sign. So rev-vdW-DF2 missed our pass mark (0.2 eV and 25%, with differences under 50% off and 85% right in sign). Trends between faces are barely tested. No measured case had a halogen, a precursor or a large ligand, or was on Mo or a compound.", "That check is of clean faces. Among spectators only two values were checked, water's binding among O on Ru and CO's barrier to burning among O on Rh (with 0.44 of a layer, against the measured 0.5), and the mean absolute error was 0.18 eV (20% of the mean size) in rev-vdW-DF2, 0.33 (37%) in r²SCAN+rVV10, 0.18 (21%) in optB88-vdW and 0.27 (30%) in RPBE. These are too few for a pass.", "A lower arrangement may exist. A fragment that is no step's reactant has seldom had such a start.", "Of 161 random states and tops on covered faces, a search twice as long from another seed found one lower by over 0.1 eV for 29 (18%), by 1.12 eV at most, and only a higher one for 25. It found one for 1 of the 2 that had none.", "In 14 random cases with no spin in the narrower cells, VASP's r²SCAN+rVV10 gave the saddles' heights over their two ends within 0.008 eV of this program's on average (1.0% of their mean size), and 0.04 eV at worst."], "search": "The learned potential PET-MAD relaxed 72 starts, and then 32 changes to the lowest. Another learned potential relaxed the lowest again. DFT relaxed 4 of the proposed structures.", "reaction": "CH3OH(g) → CH3OH*", "its_energy_eV": {"covered": {"rev-vdW-DF2": -0.41, "r²SCAN+rVV10": -0.65, "optB88-vdW": -0.46, "RPBE": 0.67, "range": "1.32 eV, 241% of their mean size (0.24 eV without RPBE)", "signs": "differ, but only by RPBE's"}, "clean": {"rev-vdW-DF2": -0.71, "r²SCAN+rVV10": -0.9, "optB88-vdW": -0.73, "RPBE": -0.04}}, "rise_from_the_clean_face_eV": {"rev-vdW-DF2": 0.3, "r²SCAN+rVV10": 0.25, "optB88-vdW": 0.26, "RPBE": 0.71, "range": "0.46 eV, 121% of their mean size (0.05 eV without RPBE)", "signs": "agree"}, "in_rev-vdW-DF2": {"bonded": "O to 1 Ir", "bonded_on_the_clean_face": "O to 1 Ir", "bonds_to_the_slab_Å": {"O5–Ir(s)": [2.31]}, "own_bonds_Å": {"C1–H2": 1.09, "C1–H3": 1.1, "C1–H4": 1.1, "C1–O5": 1.45, "O5–H6": 0.98}, "bader_charge_e": 0.11, "bader_charges_e": {"C1": 0.44, "H2": 0.05, "H3": 0.05, "H4": 0.03, "O5": -1.03, "H6": 0.57}, "work_function_eV": {"the_layer_alone": 6.23, "with_it": 5.73}, "wavenumbers_cm-1": "99 117 145 171 209 256 458 949 1047 1117 1304 1403 1422 1436 2937 3018 3083 3596", "to_the_nearest_spectators_Å": ["H6–C(l) 2.32", "H2–O(l) 2.59", "H4–O(l) 2.73"], "structure_Å": "C1 0.00 0.00 2.90; H2 0.03 -1.09 2.79; H3 0.17 0.27 3.96; H4 -0.97 0.38 2.56; O5 1.08 0.55 2.11; H6 1.11 1.51 2.26; Ir(s) 1.16 0.42 -0.19; C(l) 2.55 3.26 1.78; O(l) -2.30 -2.20 2.94; O(l) -3.04 2.12 2.92"}, "run_times": ["a search for a fragment's layers with the learned potential PET-MAD (136 atoms): 3,047 s on 16 vCPUs (AMD EPYC).", "anneals by molecular dynamics, and relaxations with a learned potential, and not DFT (112 atoms): 83 s on one shared H100.", "relaxations with a learned potential, and not DFT, 2 runs (112 to 118 atoms): 1 to 2 s each on one shared H100.", "rev-vdW-DF2 relaxation of a slab in our DFT code, 9 runs (112 to 118 atoms): 79 to 326 s each on 16 vCPUs (AMD EPYC, Intel Xeon).", "rev-vdW-DF2 single point on a slab in our DFT code, with a search for lower electronic states, 4 runs (112 to 118 atoms): 47 to 1,144 s each on 16 vCPUs (AMD EPYC).", "a search for a fragment's poses with the learned potential PET-MAD (102 atoms): 256 s on 16 vCPUs (AMD EPYC).", "a search for a fragment's poses among spectators with the learned potential PET-MAD (118 atoms): 669 s on 16 vCPUs (Intel Xeon).", "r²SCAN+rVV10 single point on a slab in our DFT code, with a search for lower electronic states, 2 runs (112 to 118 atoms): 358 to 386 s each on 16 vCPUs (AMD EPYC, Intel Xeon).", "optB88-vdW single point on a slab in our DFT code, with a search for lower electronic states, 2 runs (112 to 118 atoms): 72 to 122 s each on 16 vCPUs (AMD EPYC, Intel Xeon).", "RPBE single point on a slab in our DFT code, with a search for lower electronic states, 2 runs (112 to 118 atoms): 49 to 178 s each on 16 vCPUs (AMD EPYC, Intel Xeon).", "rev-vdW-DF2 force constants of an adsorbate by finite differences in our DFT code (118 atoms): 1,783 s on 16 vCPUs (Intel Xeon)."]}